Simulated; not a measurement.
{"formula": "C12H11NO3", "space_group": "P-1", "property": "band gap under pressure", "method": {"name": "r²SCAN+rVV10, from cells of slightly less and more volume with the shape and atoms relaxed, at 0 K", "program": "dft", "known_error": "In our tests of r²SCAN on nine mostly stiff crystals without moments, the gap's dE/d ln V was on average 1.0 eV from the measured one and its dE/dP 7 meV per GPa, though a soft crystal's error per GPa can be many times that."}, "notes": ["Its molecules, chains or layers are only weakly bound to one another, so the modulus, and any slope per GPa, is rough.", "The remaining notes are on the crystal's structure and ground state.", "In a crystal of molecules, the gap in r²SCAN+rVV10 was typically 35 to 45% narrower than by G₀W₀ in our tests."], "caution": "The crystal's structure or ground state is in some doubt; see the notes after the results.", "values": {"gap_slope_with_pressure_meV_per_GPa": -146, "gap_slope_with_log_volume_eV": 1.68, "least_direct_gap_slope_with_log_volume_eV": 2.58, "hydrostatic_bulk_modulus_GPa": 11.5}, "structure": {"cell": {"a": 3.877, "b": 10.827, "c": 11.909, "alpha": 105.19, "beta": 87.94, "gamma": 95.24}, "sites": [["C", "2i", -0.0087, 0.2677, 0.4867], ["C", "2i", 0.0587, 0.9437, 0.6474], ["C", "2i", 0.1292, 0.862, 0.5395], ["C", "2i", 0.134, 0.1081, 0.273], ["C", "2i", 0.1886, 0.3451, 0.0471], ["C", "2i", 0.1865, 0.3191, 0.4066], ["C", "2i", 0.2562, 0.2374, 0.299], ["C", "2i", 0.2541, 0.0443, 0.155], ["C", "2i", 0.3616, 0.3667, 0.1461], ["C", "2i", 0.4671, 0.2613, 0.1962], ["C", "2i", 0.4905, 0.4973, 0.2132], ["C", "2i", 0.5418, 0.7182, 0.2277], ["H", "2i", 0.0623, 0.6694, 0.4287], ["H", "2i", 0.1058, 0.2486, -0.0027], ["H", "2i", 0.1494, 0.0447, 0.6694], ["H", "2i", 0.1302, 0.4243, 0.0134], ["H", "2i", 0.2804, 0.8994, 0.4754], ["H", "2i", 0.2815, 0.4196, 0.4286], ["H", "2i", 0.1777, 0.2764, 0.7847], ["H", "2i", 0.2641, 0.7121, 0.7759], ["H", "2i", 0.4283, 0.7835, 0.1868], ["H", "2i", 0.4822, 0.7396, 0.3206], ["H", "2i", 0.436, 0.884, 0.9652], ["O", "2i", 0.2043, 0.9291, 0.1031], ["O", "2i", 0.3269, 0.483, 0.702], ["O", "2i", 0.3943, 0.5914, 0.1701], ["N", "2i", 0.4367, 0.1359, 0.114]], "relaxed_in": "r²SCAN+rVV10", "starting_structure": "a measured one from the Crystallography Open Database"}, "ground_state": {"method": "r²SCAN+rVV10", "program": "dft", "energy_above_hull_meV_per_atom": 204, "band_gap_eV": 3.35, "magnetic_order": "none"}, "notes_on_the_results": {"notes": ["With 2% less and more volume (steps of 0.02 in ln V), and the shape and atoms relaxed, the pressure changes by +0.25 and −0.21 GPa, which is a bulk modulus of 11.5 GPa. Each 1% of volume changes a by 0.58%, b by 0.23% and c by 0.18%, and the angles too.", "The r²SCAN+rVV10 gap changes by −33 meV when squeezed and by +34 meV when stretched, so dE/d ln V is 1.68 eV and dE/dP is −146.2 meV per GPa.", "The least direct gap changes by −53 meV when squeezed and by +50 meV when stretched, so its dE/d ln V is 2.58 eV and its dE/dP is −224.4 meV per GPa.", "The remaining notes are on the crystal's structure and ground state.", "Its volume ends 9% smaller and its cell's a ends 7% shorter than in the measured structure from which it began. The calculation leaves out thermal and zero-point expansion."]}, "run_times": {"this_property": ["r²SCAN+rVV10 relaxation in a fixed cell, 11 runs (54 atoms, 90 k-points): from 36 s (1 step) to 2.9 min (11 steps) on 16 vCPUs (Intel Xeon), summing to 17 min.", "r²SCAN+rVV10 single point with band energies, 3 runs (54 atoms, 20 k-points): from 10 s (bands at 30 k-points) to 17 s (bands at 48 k-points) on 16 vCPUs (Intel Xeon), summing to 38 s.", "Together these used 4.8 vCPU-hours."]}}